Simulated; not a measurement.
{"material": "amorphous SiO₂/largely crystalline HfO₂ with an oxide layer of 50% Cs and 50% Sc", "family": "dipole layers between amorphous silica and largely crystalline hafnia", "design": {"dopant": "Cs", "codopant": "Sc", "share": 50}, "added_cations_1e14_per_cm2": {"Cs": 3.63, "Sc": 3.63}, "method": "Learned potentials made this structure. NEP89 quenched the two films, and PET-MAD relaxed them, and then, with every mass set to 25 u, melted the middle of the stack at 5000 K, held it at 3200 K for 4.5 ps, cooled it to 1400 K in 9 ps and then to 100 K, and relaxed it. r²SCAN at 500 eV (PAW, Γ point, dipole correction) then relaxed it for up to 12 steps, towards 0.12 eV/Å. Atoms tagged 0 stayed where the potentials put them, and those tagged 2 moved as one body. The undoped stacks' and crystalline oxides' values were calculated beforehand in the DFT code, with the same PAW files. A threshold shift is the vacuum step of a blank, which is the same stack with a layer of HfO₂, less this stack's.", "check_against_measurements": "This method missed its check: for six elements, differences between mean shifts were 0.32 V off, where 0.25 was allowed and predicting no change gives 0.44. That supports a large change's direction, and not its size. The other quantities are unchecked. No measured shift was compared for Cs. Measured with Sc alone, in other stacks: −0.05 V for a whole film of its oxide, with fixed charge taken out (Adachi et al., ECS Transactions 11(4), 157, 2007).", "limits": "There is no silicon channel, gate metal or fixed charge, and the layer was put at the interface by hand. The potentials have no explicit long-range electrostatics. PET-MAD's energies favour large dipoles more than r²SCAN's do, so it probably exaggerates differences between layers. The slab's free faces can set its gap. The melt's height is fixed by an assumed volume for each oxide, which the added thickness mostly repeats.", "note": "This is one small glass. Its step scatters from glass to glass by 0.6 to 1.2 V, depending on the layer, so only the mean of many is a prediction. A state's shares are as the DFT code divides it among the atoms, and another division would give other shares.", "zero_of_the_shifts": "The blank only adds HfO₂ to HfO₂, which should shift nothing, yet its vacuum step lies 0.26 ± 0.05 V from that of the stack with no layer, for an unknown cause. So the zero of these shifts is unsure by about that much, and those from the blank were mostly more negative than the measured ones.", "threshold_shift_of_all_cells_V": {"mean": -1.004, "standard_error": 0.094, "cells": 127, "mean_from_the_stack_with_no_layer": -0.738}, "r2SCAN": {"vacuum_step_hafnia_less_silica_eV": -0.147, "slab_gap_eV": 3.919, "highest_filled_state_shares": {"O": 0.93, "Si": 0.0, "Hf": 0.03, "Sc": 0.01, "Cs": 0.02}, "lowest_empty_state_shares": {"O": 0.51, "Si": 0.07, "Hf": 0.04, "Sc": 0.04, "Cs": 0.34}, "threshold_shift_V": -0.907, "largest_force_left_eV_per_angstrom": 0.103, "dopants": {"Cs": {"effective_coordination_number": 5.42, "oxygen_bond_angstrom": 3.172, "share_of_its_oxygens_on_Si": 0.61, "share_of_its_oxygens_on_Hf": 0.3}, "Sc": {"effective_coordination_number": 4.42, "oxygen_bond_angstrom": 2.03, "share_of_its_oxygens_on_Si": 0.27, "share_of_its_oxygens_on_Hf": 0.6}}, "Si_O_Si_bridges": 46, "oxygens_on_one_Si": 4, "O_O_bonds": 0}, "structure_from_the_learned_potentials": {"cell_angstrom": [10.5, 10.5, 30.0], "elements": "O Si O O O Si Si Si Si O O Si O O Si O O Si O O O Si O O O O O Si Si Si O O O O O Si O Si O Si O O O Si Si O O O Si Si O O Si O Si O O O O O O Si O O Si O O O O O O Si Hf O O Hf O Hf O Hf O O Hf O Hf O O O O O Hf Hf Hf O O Hf O O O Hf O Hf O Hf O O O O Hf Hf Hf Hf O Hf O O O Hf O O O O O Hf O Hf O O O O Hf O O O O Hf O O O O O Hf O O Sc O Sc Sc Cs Cs O Cs O Sc O O O Cs O O", "tags": "0001011010000111101011011110001101000101110000011001111010000110010101112222112111222211111122212211222211112211122221122121221111122111212222111111111111111111", "positions_angstrom": [[9.705, 2.914, 5.485], [5.353, 4.503, 6.896], [2.316, 9.972, 6.01], [6.048, 3.715, 10.852], [0.91, 6.389, 7.826], [9.006, 6.364, 12.135], [5.148, 0.327, 13.178], [0.956, 6.766, 6.226], [2.433, 7.288, 11.703], [6.154, 0.969, 8.091], [7.594, 1.298, 5.923], [10.492, 2.656, 8.635], [0.578, 3.699, 7.54], [7.277, 8.64, 10.419], [4.872, 2.62, 11.166], [1.572, 7.18, 10.304], [2.388, 10.056, 10.283], [9.18, 1.547, 6.262], [5.06, 10.019, 10.281], [6.654, 5.392, 6.516], [0.961, 3.854, 11.915], [3.705, 9.602, 11.102], [1.204, 1.643, 9.013], [0.093, 10.319, 13.444], [10.149, 6.723, 13.152], [5.543, 1.697, 12.321], [8.915, 4.662, 12.156], [7.882, 5.614, 7.522], [3.874, 9.891, 6.546], [2.011, 6.292, 9.011], [1.863, 8.18, 12.858], [6.417, 6.214, 10.192], [5.508, 2.968, 6.379], [2.754, 5.746, 12.173], [10.183, 0.298, 5.912], [0.75, 9.684, 6.475], [4.953, 0.424, 5.844], [7.667, 7.21, 9.789], [9.308, 1.839, 7.86], [2.361, 4.422, 11.307], [10.411, 0.042, 10.629], [3.542, 3.378, 11.702], [0.666, 5.363, 5.403], [6.073, 1.426, 6.526], [3.725, 6.947, 6.709], [9.153, 5.271, 6.677], [5.13, 4.514, 8.517], [2.25, 4.807, 9.724], [9.91, 3.463, 11.556], [10.303, 4.247, 6.219], [4.221, 5.457, 6.251], [9.854, 3.347, 9.951], [1.078, 0.065, 9.481], [8.41, 10.097, 12.224], [6.307, 4.708, 9.606], [3.804, 10.355, 8.11], [9.589, 2.017, 12.243], [2.442, 7.147, 5.773], [4.506, 8.368, 6.472], [0.769, 9.697, 8.108], [0.193, 8.203, 6.009], [7.352, 8.899, 12.037], [6.09, 9.494, 12.867], [7.91, 7.113, 8.172], [4.909, 0.551, 9.06], [3.835, 8.0, 11.265], [7.689, 4.542, 8.743], [4.429, 1.914, 9.794], [3.37, 6.848, 8.305], [3.719, 10.394, 12.523], [9.032, 6.69, 10.536], [9.851, 0.357, 12.14], [0.919, 6.564, 24.158], [0.91, 2.561, 22.59], [0.919, 5.087, 22.774], [4.417, 1.31, 24.171], [9.657, 3.694, 20.848], [2.442, 10.18, 19.006], [2.668, 5.413, 24.59], [0.927, 2.376, 20.414], [2.938, 10.252, 17.091], [6.185, 1.198, 20.706], [6.166, 3.973, 23.064], [6.169, 0.161, 24.597], [0.915, 1.306, 24.17], [7.915, 10.34, 22.776], [0.974, 3.803, 18.974], [2.701, 3.694, 20.939], [2.499, 8.985, 20.834], [7.972, 8.944, 18.999], [6.119, 5.247, 18.798], [4.562, 2.424, 20.307], [7.917, 6.562, 24.161], [4.413, 7.81, 22.583], [0.917, 10.342, 22.769], [9.634, 4.99, 19.022], [2.666, 2.603, 24.545], [7.912, 2.563, 22.585], [0.687, 8.891, 18.809], [9.616, 10.332, 19.451], [6.169, 7.853, 24.538], [7.916, 1.311, 24.169], [4.418, 10.338, 22.782], [2.667, 3.971, 23.069], [6.244, 6.103, 16.987], [2.812, 1.277, 20.221], [9.657, 1.215, 20.856], [6.183, 3.721, 20.89], [6.166, 9.224, 23.066], [9.666, 9.227, 23.055], [6.248, 10.253, 19.251], [2.694, 5.066, 19.407], [7.864, 3.856, 18.865], [4.417, 6.557, 24.166], [2.66, 7.856, 24.536], [9.659, 2.607, 24.547], [7.912, 7.812, 22.576], [0.929, 7.573, 20.473], [8.015, 0.982, 18.882], [9.668, 5.418, 24.588], [4.416, 5.086, 22.775], [8.0, 6.433, 18.771], [9.667, 7.858, 24.526], [4.379, 7.672, 20.442], [4.413, 2.559, 22.585], [2.665, 9.224, 23.061], [1.175, 6.361, 18.805], [4.417, 3.908, 18.887], [2.666, 6.434, 20.882], [6.183, 9.539, 17.146], [7.93, 7.542, 20.502], [9.668, 0.163, 24.586], [6.167, 5.411, 24.589], [9.675, 8.944, 20.96], [6.222, 8.952, 20.929], [7.891, 2.468, 20.427], [2.662, 0.161, 24.589], [6.13, 6.482, 20.446], [7.916, 5.09, 22.773], [0.919, 7.812, 22.572], [6.164, 2.604, 24.54], [9.665, 3.975, 23.07], [4.182, 6.408, 18.821], [4.372, 9.244, 19.171], [0.127, 7.369, 17.17], [9.895, 5.514, 17.13], [0.371, 8.359, 14.09], [4.719, 0.368, 16.703], [3.938, 7.605, 15.959], [6.133, 4.861, 13.946], [9.055, 8.311, 16.27], [0.856, 4.529, 14.951], [7.72, 7.368, 12.635], [7.441, 7.795, 17.237], [9.708, 6.41, 20.57], [5.153, 0.692, 14.725], [5.035, 1.282, 18.445], [8.408, 0.763, 15.727], [1.218, 7.505, 15.615], [0.719, 0.942, 18.878]]}, "structure_after_r2SCAN": {"cell_angstrom": [10.5, 10.5, 30.0], "elements": "O Si O O O Si Si Si Si O O Si O O Si O O Si O O O Si O O O O O Si Si Si O O O O O Si O Si O Si O O O Si Si O O O Si Si O O Si O Si O O O O O O Si O O Si O O O O O O Si Hf O O Hf O Hf O Hf O O Hf O Hf O O O O O Hf Hf Hf O O Hf O O O Hf O Hf O Hf O O O O Hf Hf Hf Hf O Hf O O O Hf O O O O O Hf O Hf O O O O Hf O O O O Hf O O O O O Hf O O Sc O Sc Sc Cs Cs O Cs O Sc O O O Cs O O", "tags": "0001011010000111101011011110001101000101110000011001111010000110010101112222112111222211111122212211222211112211122221122121221111122111212222111111111111111111", "positions_angstrom": [[9.705, 2.914, 5.485], [5.353, 4.503, 6.896], [2.316, 9.972, 6.01], [6.076, 3.748, 10.828], [0.91, 6.389, 7.826], [9.075, 6.353, 12.11], [5.267, 0.352, 13.051], [0.956, 6.766, 6.226], [2.424, 7.319, 11.653], [6.154, 0.969, 8.091], [7.594, 1.298, 5.923], [10.492, 2.656, 8.635], [0.578, 3.699, 7.54], [7.384, 8.669, 10.411], [4.904, 2.653, 11.102], [1.555, 7.203, 10.265], [2.412, 10.09, 10.277], [9.18, 1.547, 6.262], [5.078, 10.019, 10.269], [6.654, 5.392, 6.516], [1.006, 3.812, 11.896], [3.717, 9.594, 11.096], [1.204, 1.643, 9.013], [0.242, 10.41, 13.4], [10.272, 6.733, 13.043], [5.644, 1.671, 12.146], [8.971, 4.657, 12.149], [7.882, 5.614, 7.522], [3.874, 9.891, 6.546], [2.011, 6.292, 9.011], [1.89, 8.31, 12.726], [6.424, 6.258, 10.167], [5.508, 2.968, 6.379], [2.722, 5.78, 12.149], [10.183, 0.298, 5.912], [0.75, 9.684, 6.475], [4.953, 0.424, 5.844], [7.702, 7.218, 9.787], [9.308, 1.839, 7.86], [2.388, 4.432, 11.3], [10.412, 0.034, 10.6], [3.587, 3.406, 11.678], [0.666, 5.363, 5.403], [6.073, 1.426, 6.526], [3.725, 6.947, 6.709], [9.153, 5.271, 6.677], [5.13, 4.514, 8.517], [2.25, 4.813, 9.716], [9.947, 3.458, 11.549], [10.303, 4.247, 6.219], [4.221, 5.457, 6.251], [9.871, 3.364, 9.941], [1.093, 0.067, 9.477], [8.519, 10.052, 12.297], [6.31, 4.748, 9.6], [3.804, 10.355, 8.11], [9.586, 2.017, 12.215], [2.442, 7.147, 5.773], [4.506, 8.368, 6.472], [0.769, 9.697, 8.108], [0.193, 8.203, 6.009], [7.452, 8.881, 12.033], [6.154, 9.474, 12.799], [7.91, 7.113, 8.172], [4.909, 0.551, 9.06], [3.853, 7.987, 11.202], [7.689, 4.542, 8.743], [4.418, 1.934, 9.748], [3.37, 6.848, 8.305], [3.8, 10.394, 12.514], [9.06, 6.657, 10.505], [9.924, 0.372, 12.124], [1.247, 6.72, 23.762], [1.239, 2.718, 22.194], [1.247, 5.243, 22.379], [4.745, 1.466, 23.775], [9.978, 3.846, 20.446], [2.729, 10.316, 18.646], [2.996, 5.569, 24.195], [1.261, 2.526, 20.023], [3.151, 10.334, 16.729], [6.51, 1.351, 20.324], [6.494, 4.129, 22.668], [6.497, 0.318, 24.201], [1.243, 1.463, 23.774], [8.243, 10.496, 22.38], [1.307, 3.938, 18.578], [3.029, 3.842, 20.541], [2.831, 9.126, 20.434], [8.336, 9.09, 18.583], [6.428, 5.391, 18.489], [4.88, 2.563, 19.914], [8.245, 6.719, 23.765], [4.742, 7.967, 22.187], [1.245, 10.498, 22.373], [9.945, 5.126, 18.671], [2.994, 2.76, 24.149], [8.24, 2.719, 22.189], [0.991, 9.024, 18.445], [9.946, 10.489, 19.075], [6.497, 8.009, 24.142], [8.244, 1.468, 23.773], [4.746, 10.494, 22.386], [2.995, 4.128, 22.673], [6.562, 6.221, 16.638], [3.129, 1.424, 19.846], [9.983, 1.369, 20.472], [6.497, 3.891, 20.469], [6.495, 9.381, 22.67], [9.994, 9.384, 22.659], [6.609, 10.397, 18.884], [3.023, 5.22, 19.038], [8.171, 4.002, 18.481], [4.746, 6.714, 23.77], [2.989, 8.012, 24.14], [9.987, 2.764, 24.151], [8.241, 7.969, 22.18], [1.247, 7.712, 20.113], [8.34, 1.137, 18.502], [9.996, 5.574, 24.193], [4.744, 5.243, 22.38], [8.323, 6.578, 18.406], [9.995, 8.014, 24.13], [4.695, 7.842, 20.044], [4.742, 2.715, 22.19], [2.994, 9.38, 22.665], [1.471, 6.473, 18.462], [4.734, 4.054, 18.484], [2.997, 6.589, 20.506], [6.534, 9.588, 16.792], [8.268, 7.711, 20.116], [9.996, 0.32, 24.19], [6.495, 5.568, 24.193], [9.998, 9.1, 20.572], [6.567, 9.114, 20.522], [8.21, 2.615, 20.043], [2.99, 0.317, 24.194], [6.452, 6.658, 20.08], [8.244, 5.246, 22.377], [1.247, 7.968, 22.176], [6.492, 2.76, 24.144], [9.993, 4.131, 22.674], [4.508, 6.566, 18.452], [4.703, 9.437, 18.775], [0.452, 7.464, 16.895], [10.173, 5.608, 16.764], [0.406, 8.399, 14.041], [4.973, 0.341, 16.46], [4.293, 7.721, 15.158], [6.816, 4.334, 14.434], [9.428, 8.389, 15.81], [1.393, 4.45, 14.968], [7.796, 7.353, 12.623], [7.767, 7.894, 16.843], [10.028, 6.564, 20.203], [5.385, 0.829, 14.556], [5.362, 1.423, 18.065], [8.692, 0.853, 15.456], [1.552, 7.546, 15.376], [1.04, 1.096, 18.491]]}, "run_times": ["melt and quench of 2 cells with the learned potential PET-MAD, 64 runs (160 atoms): 2,066 to 4,854 s each on 4 vCPUs (AMD EPYC, Intel Xeon).", "r²SCAN relaxation, 127 runs (160 atoms): 124 to 1,353 s each on 16 vCPUs (AMD EPYC, Intel Xeon).", "HSE06 single point, 4 runs (160 atoms): 469 to 1,361 s each on 16 vCPUs (AMD EPYC, Intel Xeon)."]}